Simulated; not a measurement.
{"formula": "MnPd2O6", "space_group": "P-31m", "property": "lattice thermal conductivity", "of": {"temperature_K": 600}, "method": {"name": "the phonons' Boltzmann equation with three-phonon, four-phonon and isotope scattering but none by spins, and wave-like tunnelling between branches, on forces from r²SCAN+rVV10", "program": "The DFT code, phono3py 4.13 and FourPhonon 1.3, with our own scripts for the force constants", "known_error": "In our test of r²SCAN+rVV10 near 300 K on 14 crystals of layers or chains, and none of molecules, it was typically a factor of 1.4 from the measured value, and mostly too high. None of those was a metal or a magnet, or held hydrogen."}, "notes": ["The conductivity is a mean over directions, for the perfect lattice as it is at 0 K, whether or not that survives to this temperature.", "The force constants were fitted to the forces in 100 randomly displaced supercells, with Born charges found by perturbation theory with PBEsol+U, on the crystal as relaxed in that, with a U of 3.9 eV on Mn.", "Across weak bonds the value is the least sure: in three layered crystals, other random supercells moved it by 11 to 24%, and the ratio of the best direction to the worst by up to 37%.", "The forces are those of the ferromagnetic state that was calculated, at 0 K. Heat that the spins carry is left out, and so is their scattering of phonons. That scattering would lower the lattice's part, above all where the spins are disordered. In our test at 300 K, MnF₂, MnO and MnTe, and NiO and Fe₂O₃ with a U, came out at 0.7 to 1.4 times their measured conductivities, but Cr₂O₃ at 3.4 times.", "The strongest bonds set the cubic forces' share, which says little of a loosely held atom.", "The carriers' medians are weighted by the heat that each mode carries, and that of the free path needn't be the product of the other two. These medians follow whichever modes still carry the heat, so more scattering can raise them.", "The carriers' speed along a direction is only its part that way, and the figures that name no direction are of the mean.", "Branches are counted from the lowest at each wavevector.", "The phonons' mesh has 891 wavevectors, and a listed mode's share of the heat is that of all its equivalent wavevectors together. The modes nearest Γ also stand for the longer waves that the mesh misses, so their shares, and those of the lowest frequencies, depend on the mesh.", "Tunnelling between branches is in the conductivity, and is left out of the shares of the heat and of the medians.", "The grains' walls are taken to scatter every phonon. The values by axis within one grain include tunnelling.", "The crystal is taken as perfectly ordered, and any mixing of its elements on one kind of site, as in a solid solution, would usually lower the conductivity, and greatly if their masses differ widely.", "The heat capacity and the diffusivity too are the vibrations' alone.", "Wavevectors q are in the reciprocal axes of the conventional cell.", "The remaining notes are on the crystal's structure and ground state.", "Without a U, the gap in r²SCAN+rVV10 of a compound with moments on an open d shell can be several times too narrow.", "r²SCAN+rVV10 can choose the wrong magnetic order, or give one to a crystal that really has none."], "caution": "The crystal's structure or ground state is in some doubt; see the notes after the results.", "values": {"conductivity_W_per_m_K": 44, "conductivity_by_axis_W_per_m_K": {"a": 65, "b": 65, "c": 3.0}, "isotopically_pure_conductivity_W_per_m_K": 46, "conductivity_in_100_nm_grains_W_per_m_K": 27, "conductivity_by_axis_within_one_100_nm_grain_W_per_m_K": {"a": 40, "b": 40, "c": 1.9}, "frequency_below_which_heat_is_carried_in_100_nm_grains_cm-1": {"50%": 139, "90%": 277}, "percent_of_heat_by_the_lowest_three_branches_in_100_nm_grains": 63, "lattice_thermal_diffusivity_mm2_per_s": 13, "isochoric_heat_capacity_MJ_per_m3_K": 3.43, "heat_carriers": {"median_free_path_nm": 58, "median_speed_km_per_s": 4.3, "median_lifetime_ps": 11, "percent_of_heat_capacity_that_carries_half_the_heat": 3.8}, "heat_carriers_along_the_best_direction": {"median_speed_km_per_s": 3.7, "median_lifetime_ps": 11, "percent_of_heat_capacity_that_carries_half_the_heat": 2.4}, "heat_carriers_along_the_worst_direction": {"median_speed_km_per_s": 1.4, "median_lifetime_ps": 19, "percent_of_heat_capacity_that_carries_half_the_heat": 0.37}, "frequency_below_which_heat_is_carried_cm-1": {"50%": 120, "90%": 244}, "percent_of_heat_by_frequency_cm-1": {"0 to 50": 9, "50 to 100": 27, "100 to 150": 28, "150 to 200": 17, "200 to 250": 9, "250 to 300": 4, "300 to 350": 3, "over 350": 3}, "percent_of_heat_by_branch": {"1": 16, "2": 24, "3": 32, "4": 10, "5": 6, "6": 5, "7 to 27": 8}, "modes_that_carry_the_most_heat": [{"branch": 3, "at": "q = (1/9, 0, 1/11)", "equivalent_wavevectors": 12, "frequency_cm-1": 64, "speed_km_per_s": 7.2, "lifetime_ps": 32, "percent_of_heat": 3.5}, {"branch": 3, "at": "q = (1/9, 0, 0)", "equivalent_wavevectors": 6, "frequency_cm-1": 63, "speed_km_per_s": 7.5, "lifetime_ps": 40, "percent_of_heat": 2.8}, {"branch": 2, "at": "q = (1/9, 0, 1/11)", "equivalent_wavevectors": 12, "frequency_cm-1": 41, "speed_km_per_s": 4.7, "lifetime_ps": 48, "percent_of_heat": 2.3}, {"branch": 3, "at": "q = (1/9, 0, 2/11)", "equivalent_wavevectors": 12, "frequency_cm-1": 68, "speed_km_per_s": 6.7, "lifetime_ps": 22, "percent_of_heat": 1.8}, {"branch": 2, "at": "q = (1/9, 0, 0)", "equivalent_wavevectors": 6, "frequency_cm-1": 39, "speed_km_per_s": 4.8, "lifetime_ps": 50, "percent_of_heat": 1.4}, {"branch": 2, "at": "q = (1/9, 0, 2/11)", "equivalent_wavevectors": 12, "frequency_cm-1": 45, "speed_km_per_s": 4.3, "lifetime_ps": 35, "percent_of_heat": 1.2}, {"branch": 3, "at": "q = (1/9, 0, 3/11)", "equivalent_wavevectors": 12, "frequency_cm-1": 72, "speed_km_per_s": 6.0, "lifetime_ps": 15, "percent_of_heat": 1.0}, {"branch": 3, "at": "q = (2/9, 0, 1/11)", "equivalent_wavevectors": 12, "frequency_cm-1": 124, "speed_km_per_s": 7.0, "lifetime_ps": 12, "percent_of_heat": 1.0}], "heat_capacity_weighted_anharmonic_linewidth_percent_of_frequency": 0.68, "cubic_forces_at_classical_thermal_displacements_percent_of_harmonic": 18, "four_phonon_percent_of_heat_carrying_phonons_scattering": 7, "tunnelling_percent_of_conductivity": 1}, "structure": {"cell": {"a": 5.163, "c": 4.27}, "sites": [["Mn", "1a", 0, 0, 0], ["Pd", "2c", "1/3", "2/3", 0], ["O", "6k", 0.3208, 0, 0.2256]], "relaxed_in": "r²SCAN+rVV10", "starting_structure": "a calculated one from the Alexandria database"}, "ground_state": {"method": "r²SCAN+rVV10", "program": "dft", "energy_above_hull_meV_per_atom": 70, "magnetic_order": "ferromagnetic", "kind_of_order_is_decided_in_this_method": false}, "notes_on_the_results": {"notes": ["The conductivity would be 11% higher without four-phonon scattering, and 15% lower in the relaxation-time approximation.", "Our own correction for the longest sound waves, which phono3py's mesh samples poorly, gives 5% of the conductivity.", "By the fitted force constants, the lowest optical mode at Γ is 169 cm⁻¹, with 80% of its kinetic energy on Pd and 20% on O; and the lowest mode of the waves that double the cell, at A, is 40 cm⁻¹, moving the atoms mostly perpendicular to c, with 60% of its kinetic energy on Pd, 25% on O and 16% on Mn. A mode can be low because its atoms are heavy, so these shares needn't show which atom is held most loosely.", "A separate calculation of its harmonic spectrum, by frozen waves, found no imaginary mode at its own wavevectors.", "The remaining notes are on the crystal's structure and ground state.", "The magnetic order is undecided, since the lowest states are too close to rank with confidence.", "The gap depends on the order: in r²SCAN+rVV10 and on the same k-points, another state, with opposed spins and no net moment, has a gap that is 0.20 eV wider."]}, "run_times": {"this_property": ["Drawing of randomly displaced supercells: 1 s on 4 vCPUs (AMD EPYC).", "r²SCAN+rVV10 single point, 104 runs (spin-polarised): from 9 s (27 atoms, 16 k-points) to 56 s (45 atoms, 45 k-points) on 16 vCPUs, summing to 32 min.", "PBEsol+U single point (9 atoms, 96 k-points, spin-polarised): 6 s on 4 vCPUs (AMD EPYC).", "PBEsol+U relaxation, 2 runs (9 atoms, 96 k-points, spin-polarised): 7 s (2 steps) and 20 s (9 steps) on 4 vCPUs (AMD EPYC).", "PBEsol+U relaxation (9 atoms, 392 k-points, spin-polarised, 2 steps): 9 s on 16 vCPUs (AMD EPYC).", "PBEsol+U single point with band energies, 2 runs (9 atoms, 392 k-points, spin-polarised): 14 s (bands at 36 k-points) and 26 s (bands at 84 k-points) on 4 vCPUs (AMD EPYC).", "PBEsol+U DFPT permittivity and Born charges with their ground state (9 atoms, 150 k-points, further k-points of its own for the field's response, spin-polarised): 33 s on 16 vCPUs (AMD EPYC).", "phono3py and FourPhonon, phonon Boltzmann transport with three-phonon scattering and randomly sampled four-phonon processes, after a fit of force constants to given forces (9 atoms, 891 three-phonon q-points): 3.2 min on 16 vCPUs (AMD EPYC).", "Together these used 9.7 vCPU-hours."]}}